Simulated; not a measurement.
{"formula": "GeV4S8", "space_group": "F-43m", "property": "thermal expansion", "method": {"name": "the quasi-harmonic approximation to first order (Grüneisen's relation), by finite displacements in r²SCAN", "program": "The DFT code for the forces and stresses, with our own scripts for the phonons and their sums", "known_error": "In our test of r²SCAN on 31 insulators without moments, mostly simple and all bonded in three dimensions, the mean coefficient near 300 K was typically 9% from the measured one, and nine in ten were within 20%."}, "notes": ["The phonons are frozen waves at one special wavevector, in a supercell of 26 atoms, with the crystal pulled and pushed by up to 0.8%.", "The modes and the stiffness are kept as at 0 K, so above 300 K a real crystal's coefficient usually rises further than these do.", "The full quasi-harmonic approximation, which lets the crystal soften as it swells and here, as a simplification, takes each frequency as a straight line in the strain, is no surer than the first order.", "In our test, a finer set of wavevectors typically moved the Grüneisen parameter of a group of modes by under 0.1, but by up to 0.4, and its mean frequency by up to 6%.", "The listed modes are at the volume of 0 K, and their Grüneisen parameters are for pressure from all sides. A single mode's is less sure than a group's, above all at a low frequency.", "Left out are defects, melting and other changes of phase, and any anharmonicity beyond the modes' shift with strain.", "The spins are held in their order of 0 K at every temperature, so the change of volume as that order is lost, as in Invar, is left out too, as is their heat capacity.", "A mean coefficient is over the directions, and at one temperature unless a range is named. The bulk moduli are Reuss's bound. Those at 0 and 300 K are the static lattice's at those temperatures' volumes, so they have only the softening that comes from swelling. The modes are grouped by frequency, and their Grüneisen parameters are weighted by heat capacity. Those, the thermal pressures and any compliances are at the volume of 0 K with zero-point motion, and the mean coefficient is the thermal pressure over three times the modulus there.", "The remaining notes are on the crystal's structure and ground state.", "r²SCAN can choose the wrong magnetic order, or give one to a crystal that really has none."], "caution": "The crystal's structure or ground state is in some doubt; see the notes after the results.", "values": {"mean_linear_expansion_at_300_K_1e-6_per_K": 11.3, "mean_linear_expansion_by_temperature_1e-6_per_K": {"100 K": 5.4, "200 K": 9.8, "300 K": 11.3, "400 K": 11.9, "500 K": 12.2, "700 K": 12.5, "1000 K": 12.6, "1300 K": 12.6}, "mean_linear_expansion_from_300_to_1000_K_1e-6_per_K": 12.3, "fully_quasi_harmonic_expansion_at_300_K_1e-6_per_K": 11.8, "electrons_part_of_expansion_1e-6_per_K": -0.1, "mean_gruneisen_parameter_at_300_K": 1.04, "mean_frequency_by_third_of_the_modes_cm-1": {"lowest": 136, "middle": 256, "highest": 350}, "gruneisen_parameter_by_third_of_the_modes": {"lowest": 1.0, "middle": 1.1, "highest": 1.1}, "part_of_mean_expansion_by_third_of_the_modes_1e-6_per_K": {"lowest": 4.0, "middle": 3.8, "highest": 3.5}, "thermal_pressure_at_300_K_MPa_per_K": 2.1, "zero_point_swelling_percent_of_volume": 0.69, "volume_at_300_K_Å3_per_atom": 18.31, "density_at_300_K_g_per_cm3": 3.72, "static_bulk_modulus_GPa": 63, "bulk_modulus_at_0_K_GPa": 62, "bulk_modulus_at_300_K_GPa": 61, "heat_capacity_at_constant_pressure_at_300_K_J_per_K_mol_atoms": 22.3, "specific_heat_at_300_K_J_per_g_K": 0.544, "electrons_part_of_heat_capacity_J_per_K_mol_atoms": 0.1, "calculated_wavevectors": [{"at": "X", "modes_as_cm-1_and_gruneisen_parameter": [[92, 1.1], [92, 1.1], [115, 0.6], [115, 0.6], [124, 1.7], [126, 2.1], [143, 0.6], [143, 0.6], [157, 0.2], [163, 1.1], [164, 1.2], [164, 1.2], [178, 0.71], [229, 0.74], [229, 0.74], [235, 0.57], [239, 1.12], [240, 1.04], [246, 0.73], [248, 1.1], [248, 1.1], [275, 1.14], [275, 1.43], [275, 1.43], [282, 1.47], [306, 1.28], [308, 0.95], [308, 0.95], [310, 0.9], [314, 1.63], [319, 0.79], [320, 0.87], [331, 1.73], [331, 1.73], [371, 1.47], [386, 0.59], [415, 0.77], [415, 0.77], [424, 0.92]]}]}, "measured": ["The measured bulk modulus is 105 ± 4 GPa, at room temperature, by x-ray diffraction under pressure, on a powder (Wang et al., Chemistry of Materials, 2024).", "Measured: density 3.932 g/cm³ (cubic, calculated from X-ray cell)."], "structure": {"cell": {"a": 9.794}, "sites": [["Ge", "4a", 0, 0, 0], ["V", "16e", 0.3925, 0.3925, 0.3925], ["S", "16e", 0.134, 0.134, 0.134], ["S", "16e", 0.626, 0.626, 0.626]], "relaxed_in": "r²SCAN", "starting_structure": "a calculated one from the Materials Project"}, "ground_state": {"method": "r²SCAN", "program": "dft", "energy_above_hull_meV_per_atom": 4, "magnetic_order": "antiferromagnetic", "kind_of_order_is_decided_in_this_method": false}, "notes_on_the_results": {"notes": ["The wavevectors were chosen by the learned potential PET-OMat, which gives 12.4 × 10⁻⁶/K for the mean coefficient at 300 K, on a structure that the potential relaxed and DFT didn't. In our tests such a set typically missed a denser one's mean coefficient by 1%, and one time in ten by 4%.", "No mode at these wavevectors has a negative Grüneisen parameter.", "In DFT the crystal has no imaginary mode at the wavevectors that were calculated for these numbers, near the volume that zero-point motion gives it. The electrons are smeared by 0.25 eV, which can hide an instability that comes from states near the Fermi level. The crystal is stable throughout the zone in the learned potential PET-OMat, on a structure that the potential relaxed and DFT didn't.", "A separate calculation of its harmonic spectrum, by frozen waves, found no imaginary mode at its own wavevectors.", "The remaining notes are on the crystal's structure and ground state.", "The magnetic order is undecided, since the states that were compared may fill their orbitals differently.", "In its magnetic order, a distortion strains the crystal by up to 0.9% and shifts atoms by up to 0.03 Å, which is averaged out in the structure that is given.", "Calculated moments can open a gap as narrow as this crystal's in one that is really a metal, as r²SCAN's do in TaSe₂, though a real gap may also be wider."]}, "run_times": {"this_property": ["The learned potential PET-OMat, relaxation, and quasi-harmonic phonons in supercells (13-atom unit cell): 57 s on 4 vCPUs (AMD EPYC).", "r²SCAN single point, 34 runs (26 atoms, spin-polarised): from 16 s (96 k-points) to 2.2 min (64 k-points) on 16 vCPUs, summing to 20 min.", "Together these used 5.5 vCPU-hours."]}}